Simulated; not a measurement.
{"formula": "K3Ag3As2", "space_group": "R-3m", "property": "spin–orbit splittings at the band edges", "method": {"name": "r²SCAN with spin–orbit coupling", "program": "dft", "known_error": "In our tests on 11 semiconductors with no atom heavier than tellurium, r²SCAN's split-off energies were typically 5% under the measured ones (in Carrier and Wei, arXiv:cond-mat/0403409), while its gaps are usually too narrow, and its spin splittings have had only one test against measurement (Sakano et al., arXiv:1205.3005)."}, "notes": ["The bands, and so the gap, were made self-consistent with spin–orbit coupling, with no atom moved.", "The crystal has an inversion, which with time reversal keeps every level twofold, so no band's spins are split.", "Coordinates of k are in the reciprocal axes of the conventional cell.", "The remaining notes are on the crystal's structure and ground state.", "The gap in r²SCAN+rVV10 is typically 20 to 30% too narrow, by our tests."], "structure": {"cell": {"a": 5.909, "c": 21.313}, "sites": [["K", "3a", 0, 0, 0], ["K", "6c", 0, 0, 0.4089], ["Ag", "9d", 0.5, 0, 0.5], ["As", "6c", 0, 0, 0.2557]], "relaxed_in": "r²SCAN+rVV10", "starting_structure": "a measured one from the Crystallography Open Database"}, "values": {"r²SCAN_gap_without_the_coupling_eV": 1.32, "r²SCAN_gap_with_the_coupling_eV": 1.25, "valence_top_at": "zone-boundary point k = (0, 0, 1.5)", "conduction_bottom_at": "zone-boundary point k = (0, 0, 1.5)", "valence_spin_splitting_meV": 0, "valence_spin_splitting_coefficient_α_eV_Å": 0, "conduction_spin_splitting_meV": 0, "conduction_spin_splitting_coefficient_α_eV_Å": 0}, "ground_state": {"method": "r²SCAN+rVV10", "program": "dft", "energy_above_hull_meV_per_atom": 0, "magnetic_order": "none"}, "notes_on_the_results": {"notes": ["Without the coupling, neither edge is a threefold level that lies clear of the other bands, so no split-off energy is given."]}, "run_times": {"this_property": ["r²SCAN single point, 2 runs (8 atoms): 6 s (50 k-points) and 6 s (196 k-points) on 4 vCPUs (AMD EPYC).", "r²SCAN single point with band energies, 2 runs (8 atoms, 50 k-points): 4 s (bands at 12 k-points) and 7 s (bands at 48 k-points) on 4 vCPUs (AMD EPYC).", "r²SCAN+SOC single point with band energies (8 atoms, 50 k-points, with a search for the band edges over many further k-points): 8 s on 16 vCPUs (AMD EPYC).", "Together these used 3.7 vCPU-minutes."]}}